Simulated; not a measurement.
{"formula": "ScNbO4", "space_group": "C2/m", "property": "barrier to an ion's migration", "of": {"ion": "O", "charge": -2, "mechanism": "vacancy", "path": "the easiest"}, "method": {"name": "r²SCAN in a supercell, on paths from nudged elastic bands in the learned potential PET-MAD", "program": "The DFT code, with UPET 0.3.1 and ASE 3.30 for the paths", "known_error": "For doubly charged ions in crystals without moments we have compared only four barriers with measurements, which plain r²SCAN missed by 0.1 to 0.3 eV, three of them too low."}, "notes": ["The barrier is the least energy, above the lowest form of one isolated vacancy, at which the hops that were found join into an endless path. The energy to make the vacancy, its binding to other defects, and zero-point motion are left out.", "The supercell has 72 atoms and repeats every 9.8 Å, with the crystal's lattice held. The vacancy is made by removing O²⁻, against a uniform background charge, so no polaron goes with it.", "The potential's own figures come from structures that the learned potential PET-MAD relaxed and DFT didn't. The potential was trained on r²SCAN, and has no notion of charge.", "Within one search, any second potential only recalculates the energies, with no atom moved, and its figures aren't given here.", "An element's sites are numbered in the order in which the structure lists them.", "The search follows a limited number of forms and hops, and can miss a lower path.", "Fixed settings of the search for hops, unless a run says otherwise: BFGS relaxes the defect's forms to 0.015 eV/Å or for 150 steps, whichever comes first. Each hop is first relaxed halfway along, in up to 5 of the roomiest ways past the atoms in between. Only hops that may bear on a barrier, and a few more, get a band, by one of those ways. Another way gets one only if its middle lies below that band's top, so a lower way can be missed. A band starts with 5 to 9 images between its ends, and has springs of 1 eV/Å² and the improved tangent. FIRE moves it to 0.3 eV/Å or for 25 steps, and then, with its top image climbing and looser limits for the others, to 0.04 eV/Å or for 80 steps. A band that passes a resting place is split there. A top image that hasn't settled is then moved on its own, by BFGS. A hop is given up if its ends relax to other places, if over 0.12 eV/Å is left on its top image, or if an atom jumps over 2.2 Å between images. In a larger cell BFGS relaxes each form and saddle to 0.01 eV/Å or for 110 steps, with a saddle kept from moving along its unstable mode, or along its band if none is found. It counts as lost there if its fastest atom's distance to one of its 4 nearest neighbours changes by over 0.3 Å. Any band still running 120 minutes into the search is stopped, and so is any relaxation at 180 minutes.", "Fixed settings of the denser bands in PET-MAD: up to 12 hops that still have no saddle, and may decide the easiest path or the barrier that was asked for, get such bands from two starts, and keep the lower. Those have 7 to 35 images between their ends, whatever number the run has set, and springs of 5 eV/Å². FIRE moves them whole for up to 250 steps, and only then do their top images climb, by BFGS. They are given up 220 minutes into the search, and in this potential the search's other two limits on time are 180 minutes longer than usual.", "Fixed settings of DFT's correction of a hop: it takes up to 10 quasi-Newton steps, which start from the potential's force constants and move no atom over 0.2 Å. They end once the next is predicted to change the energy by under 0.02 eV, or 0.06 after the last that is allowed, and that change is added. A saddle whose first forces reach 0.15 eV/Å (rms) is also tested by a step off it, if any step is left.", "The remaining notes are on the crystal's structure and ground state.", "In a wide-gap oxide of Ti, V, Nb, Ta, Mo or W, the gap in r²SCAN is typically 0 to 15% below the measured edge of absorption, by our tests."], "caution": "Some of these results are doubtful; see the notes after them.", "structure": {"cell": {"a": 12.87, "b": 3.901, "c": 6.855, "beta": 107.11}, "sites": [["Sc", "4i", 0.1982, 0, 0.3022], ["Nb", "4i", 0.1015, 0, 0.7195], ["O", "4i", 0.0517, 0, 0.3658], ["O", "4i", 0.1358, 0, 0.9945], ["O", "4i", 0.25, 0, 0.6445], ["O", "4i", 0.3698, 0, 0.3013]], "relaxed_in": "r²SCAN", "starting_structure": "a calculated one from the Open Quantum Materials Database"}, "values": {"barrier_eV": 0.71, "path_crosses_the_crystal": "along b", "hops_calculated_in_DFT": [{"between": "O2 and O4", "length_Å": 2.8, "saddle_above_the_lowest_form_eV": 0.71}, {"between": "O4 and O3", "length_Å": 2.58, "saddle_above_the_lowest_form_eV": 0.94}], "energy_above_the_lowest_form_eV": {"O2": 0.0, "O4": 0.33}, "neighbours_of_the_moving_ion": {"at_the_limiting_saddle": "1 Nb at 1.78 Å", "nearest_other_atom_there": "O at 2.73 Å", "nearest_Nb_there_had_they_not_moved": "1.53 Å", "nearest_Nb_when_it_is_on_its_lattice_site": "2 at 2.00 Å"}, "by_the_learned_potential_alone": {"barrier_without_size_correction_eV": null, "energies_along_the_limiting_hop_without_size_correction_eV": [0.0, 0.21, 0.59, 0.8, 0.69, 0.4, 0.31], "limiting_hop_bows_by_Å": 0.2}}, "ground_state": {"method": "r²SCAN", "program": "dft", "energy_above_hull_meV_per_atom": 21, "magnetic_order": "none"}, "notes_on_the_results": {"notes": ["As the potential relaxes it in this supercell, without DFT, the vacancy is lowest at O2. It is 0.30 eV higher at O4, 0.63 eV higher at O1 and 0.76 eV higher at O3.", "The barrier isn't corrected for the strain between the defect and its periodic copies, which is often worth 0.1 eV. The potential's correction, from a cell of 288 atoms (15.8 Å), wasn't applied, since its energies shift there against each other by up to 0.35 eV, which is more than strain would explain, so the cell's size may matter more than usual. With the larger cell's energies, the potential's own barrier would go from 0.80 to 0.66 eV. No elastic band was run there, and its forms and saddles were only relaxed again, so one of them may have turned into another. By a sum over point charges, the charge's interaction with its copies makes the barrier too high by about 0.5 eV divided by the static permittivity, which wasn't calculated.", "On the potential's vacancy and saddle, r²SCAN found forces of 0.23 eV/Å (rms). Relaxing them in r²SCAN moved atoms by up to 0.08 Å. That took 1 step for the vacancy and 1 step for the saddle.", "Of 26 candidate hops, the potential has a finished band for 18. With no correction for the cell's size, it has the limiting hop's top at 0.80 eV. The lowest hops that this calculation left to the potential are one from O1 to O1, of 2.57 Å in the ac plane, with its top at 0.97 eV; one from O2 to O1, of 2.90 Å along [102], at 1.48 eV; one from O4 to O1, of 2.98 Å, at 1.76 eV. Those with no finished band include one from O2 to O2, of 3.52 Å along a, whose roughly relaxed middle lies at 2.69 eV.", "Joining hops into one network in all three directions takes 2.66 eV, by a calculation that rests partly on structures which only the potential relaxed.", "The potential's own barrier has no value, since the vacancy's forms shift against each other by 0.27 eV between supercells of 72 and 288 atoms. Taken as they stand, its energies give 0.80 eV in this supercell.", "The remaining notes are on the crystal's structure and ground state.", "The crystal lies 21 meV per atom above another structure of this formula, one from the Materials Project in space group P2/c."]}, "run_times": {"this_property": ["The learned potential PET-MAD, relaxations and nudged elastic bands for a vacancy's hops, then single points of the smaller cell in PET-OMat (71 atoms, at least 18 paths, minima and saddles relaxed again with 287 atoms): 2.6 h on 16 vCPUs (AMD EPYC).", "The learned potential PET-MAD, finite-difference Hessian to precondition DFT's steps, 4 runs (71 atoms): 86 to 89 s each on 4 vCPUs (AMD EPYC), summing to 5.8 min.", "r²SCAN single point, 10 runs (71 atoms, 1 k-point, charged cell): 15 to 21 s each on 4 vCPUs (AMD EPYC), summing to 3.0 min.", "Together these used 42 vCPU-hours."]}}